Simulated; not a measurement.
{"formula": "C12N2F10", "space_group": "C2/c", "property": "band gap", "method": {"name": "HSE06, without phonons or spin–orbit coupling, but for the values that name the coupling", "program": "dft", "known_error": ""}, "notes": ["Coordinates of k are in the reciprocal axes of the conventional cell."], "values": {"band_gap_eV": 2.83, "gap_type": "indirect", "valence_top_at": "zone-boundary point k = (0.5, 0.5, −0.5)", "conduction_bottom_at": "zone-boundary point k = (1, 0, 0)", "least_direct_gap_eV": 2.91, "least_direct_gap_at": "zone-boundary point k = (0.5, 0.5, −0.5)", "band_gap_with_spin_orbit_eV": 2.83}, "structure": {"cell": {"a": 16.554, "b": 7.458, "c": 8.677, "beta": 97.1}, "sites": [["C", "8f", 0.0777, 0.2181, 0.3687], ["C", "8f", 0.0957, 0.3903, 0.3228], ["C", "8f", 0.1093, 0.071, 0.2983], ["C", "8f", 0.1464, 0.4135, 0.2094], ["C", "8f", 0.1604, 0.0955, 0.1856], ["C", "8f", 0.1813, 0.2681, 0.1382], ["N", "8f", 0.2326, 0.3149, 0.0297], ["F", "8f", 0.0301, 0.1937, 0.4788], ["F", "8f", 0.0634, 0.4695, 0.8872], ["F", "8f", 0.0902, 0.0934, 0.8404], ["F", "8f", 0.163, 0.4199, 0.6696], ["F", "8f", 0.1885, 0.0514, 0.6241]], "relaxed_in": "r²SCAN+rVV10", "starting_structure": "a measured one from the Crystallography Open Database"}, "ground_state": {"method": "r²SCAN+rVV10", "program": "dft", "energy_above_hull_meV_per_atom": 383, "band_gap_eV": 2.02, "magnetic_order": "none"}, "notes_on_the_results": {"notes": ["Spin–orbit coupling doesn't change the gap in r²SCAN on this structure, and so is taken not to change HSE06's.", "The remaining notes are on the crystal's structure and ground state.", "Its volume ends 9% smaller than in the measured structure from which it began. The calculation leaves out thermal and zero-point expansion."]}, "run_times": {"this_property": ["HSE06 single point with band energies (48 atoms, 18 k-points, bands at 7 k-points): 32 s on 16 vCPUs (AMD EPYC).", "r²SCAN single point, 2 runs (48 atoms): 13 s (18 k-points) and 40 s (90 k-points) on 4 vCPUs.", "r²SCAN single point with band energies, 2 runs (48 atoms, 18 k-points): 11 s (bands at 29 k-points) and 19 s (bands at 66 k-points) on 16 vCPUs (AMD EPYC).", "r²SCAN+SOC single point with band energies (48 atoms, 18 k-points, with a search for the band edges over many further k-points): 24 s on 16 vCPUs (Intel Xeon).", "Together these used 26 vCPU-minutes.", "Of these, the runs added for a study of the band edges with spin–orbit coupling (methods run: r²SCAN, r²SCAN+SOC) used 18 vCPU-minutes.", "A calculation may also rest on runs that weren't added for it."]}}